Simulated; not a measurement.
{"material": "Si₀.₇₁₈₇₅Ge₀.₂₅Sn₀.₀₃₁₂₅/Si₀.₅Ge₀.₅ on Si₀.₅Ge₀.₅(001)", "family": "junctions of silicon, germanium and tin", "design": {"substrate": "Si0.5Ge0.5", "face": "001", "first": "Si0.71875Ge0.25Sn0.03125", "second": "Si0.5Ge0.5"}, "junction": "Si₀.₇₁₈₇₅Ge₀.₂₅Sn₀.₀₃₁₂₅/Si₀.₅Ge₀.₅ on Si₀.₅Ge₀.₅(001)", "substrate": "Si0.5Ge0.5", "face": "001", "method": "VASP. Each layer is strained to the substrate's lattice and relaxed in r²SCAN+rVV10. Its band edges are HSE06's, plus the shift that spin–orbit coupling gives the valence edge in r²SCAN. A superlattice of the two, relaxed in r²SCAN, lines them up. An alloy's conduction edge is the centre of its lowest unfolded valley. Its valence edge comes from the centre of its cell's three top levels, split again by the standard three-band formula, with its parents' calculated splitting under this strain and the cell's own strength of spin–orbit coupling.", "check_against_measurements": {"summary": "Against 19 measured junctions on (001), the barrier for holes missed by 0.10 eV on average, which passed narrowly. Most were measured by only one laboratory each, 17 have pure silicon as one side, and only three differ in tin, by up to 10%. The four barriers for electrons all join silicon to alloys with at most 35% germanium, so those in germanium-rich or tin alloys are unchecked, as are junctions of germanium with its tin alloys, the (110) face and the gaps.", "properties": {"barrier for holes": {"bar": "met", "least_change_taken_as_resolved": "0.2 eV"}, "barrier for electrons": {"bar": "missed, with only four measured junctions against the six needed, though those were 0.05 eV off on average", "least_change_taken_as_resolved": "0.2 eV"}}}, "limits": "The atoms are at rest and the interfaces abrupt. Each layer is taken as coherent and uniform, whether or not it could be grown so. This method's gaps are mostly too small, by up to about 0.3 eV in cubic III–V compounds, 0.5 in cubic II–VI ones and 0.9 in ZnO, so it can close a narrow gap that is really open. Against the centre of the top levels in cells of 256 atoms, in r²SCAN without spin–orbit coupling, an alloy's valence edge was mostly within 0.04 eV, but up to 0.12 too low in alloys of very unlike anions, whose highest, partly localised level lay up to 0.18 above it. The small cell also mixes the valleys, so the conduction edge can lie 0.3 eV above the cell's lowest level, and is then uncertain by about 0.1.", "definition": "A barrier is the step in energy that a carrier meets in passing from the first layer into the second, as the mean of the superlattice's two interfaces. For electrons it is the second layer's conduction edge less the first's, and for holes the first layer's valence edge less the second's.", "barriers_eV": {"HSE06": {"electrons": 0.165, "holes": -0.088}, "HSE06 with spin–orbit coupling": {"electrons": 0.165, "holes": -0.113}}, "alignment_as_calculated": "of type II, with electrons in the first layer and holes in the second, whose edges lie 0.80 eV apart, though its smaller barrier is near enough to zero for the method's error to change the type", "first_layer": {"material": "Si0.71875Ge0.25Sn0.03125", "cell": "one special quasirandom structure of 32 atoms", "unstrained_a_by_Vegards_law_A": 5.521, "mean_strain_in_plane_percent": 0.36, "strain_along_growth_axis_percent": -0.46, "mean_tensile_stress_in_plane_GPa": 0.8, "mean_bond_lengths_A": {"Ge–Ge": 2.446, "Ge–Sn": 2.561, "Si–Ge": 2.402, "Si–Si": 2.364, "Si–Sn": 2.531}, "band_gap_eV": {"HSE06": 0.95, "HSE06 with spin–orbit coupling": 0.917}, "HSE06_valleys_above_conduction_edge_eV": {"Δ": [0.11, 0.11, 0.0], "X": [0.2, 0.22, 0.1], "L": [0.72, 0.73, 0.71, 0.71], "Γ": [1.95]}, "splitting_of_top_two_valence_bands_from_its_parents_under_this_strain_eV": 0.034, "small_cells_own_highest_level_above_the_valence_edge_eV": -0.013, "structure_before_relaxing": {"cell_A": [[7.836, 0.0, 0.0], [0.0, 7.836, 0.0], [0.0, 0.0, 11.005]], "symbols": ["Si", "Si", "Ge", "Ge", "Si", "Ge", "Sn", "Si", "Si", "Si", "Si", "Si", "Si", "Si", "Si", "Si", "Si", "Si", "Ge", "Si", "Ge", "Si", "Si", "Si", "Ge", "Si", "Si", "Si", "Ge", "Ge", "Si", "Si"], "positions_A": [[0.0, 0.0, 0.688], [1.959, 0.0, 2.063], [1.959, 1.959, 3.439], [0.0, 1.959, 4.814], [0.0, 0.0, 6.19], [1.959, 0.0, 7.566], [1.959, 1.959, 8.941], [0.0, 1.959, 10.317], [0.0, 3.918, 0.688], [1.959, 3.918, 2.063], [1.959, 5.877, 3.439], [0.0, 5.877, 4.814], [0.0, 3.918, 6.19], [1.959, 3.918, 7.566], [1.959, 5.877, 8.941], [0.0, 5.877, 10.317], [3.918, 0.0, 0.688], [5.877, 0.0, 2.063], [5.877, 1.959, 3.439], [3.918, 1.959, 4.814], [3.918, 0.0, 6.19], [5.877, 0.0, 7.566], [5.877, 1.959, 8.941], [3.918, 1.959, 10.317], [3.918, 3.918, 0.688], [5.877, 3.918, 2.063], [5.877, 5.877, 3.439], [3.918, 5.877, 4.814], [3.918, 3.918, 6.19], [5.877, 3.918, 7.566], [5.877, 5.877, 8.941], [3.918, 5.877, 10.317]]}, "structure_after_relaxing": {"cell_A": [[7.836, 0.0, 0.0], [0.0, 7.836, 0.0], [0.0, 0.0, 10.991]], "symbols": ["Si", "Si", "Ge", "Ge", "Si", "Ge", "Sn", "Si", "Si", "Si", "Si", "Si", "Si", "Si", "Si", "Si", "Si", "Si", "Ge", "Si", "Ge", "Si", "Si", "Si", "Ge", "Si", "Si", "Si", "Ge", "Ge", "Si", "Si"], "positions_A": [[-0.015, -0.027, 0.712], [1.959, -0.029, 2.031], [1.973, 1.951, 3.402], [-0.001, 1.957, 4.844], [-0.042, -0.048, 6.167], [1.934, -0.118, 7.484], [1.947, 1.98, 8.954], [-0.113, 1.956, 10.427], [-0.022, 3.943, 0.712], [1.936, 3.945, 2.052], [1.948, 5.885, 3.421], [-0.022, 5.883, 4.777], [0.004, 3.971, 6.165], [1.938, 4.04, 7.488], [1.953, 5.859, 8.954], [-0.002, 5.877, 10.314], [3.933, -0.031, 0.703], [5.877, -0.051, 2.057], [5.862, 1.958, 3.402], [3.917, 1.961, 4.794], [3.964, -0.022, 6.143], [5.904, -0.01, 7.585], [5.89, 1.93, 8.964], [4.031, 1.931, 10.39], [3.941, 3.946, 0.704], [5.902, 3.966, 2.078], [5.885, 5.876, 3.425], [3.935, 5.879, 4.73], [3.913, 3.946, 6.141], [5.9, 3.926, 7.591], [5.884, 5.904, 8.961], [3.921, 5.9, 10.282]]}}, "second_layer": {"material": "Si0.5Ge0.5", "cell": "one special quasirandom structure of 32 atoms", "unstrained_a_by_Vegards_law_A": 5.541, "mean_strain_in_plane_percent": 0.0, "strain_along_growth_axis_percent": -0.26, "mean_tensile_stress_in_plane_GPa": 0.2, "mean_bond_lengths_A": {"Ge–Ge": 2.439, "Si–Ge": 2.396, "Si–Si": 2.359}, "band_gap_eV": {"HSE06": 1.027, "HSE06 with spin–orbit coupling": 0.968}, "HSE06_valleys_above_conduction_edge_eV": {"Δ": [0.06, 0.06, 0.0], "X": [0.2, 0.2, 0.13], "L": [0.46, 0.46, 0.46, 0.46], "Γ": [1.49]}, "splitting_of_top_two_valence_bands_from_its_parents_under_this_strain_eV": 0.0, "small_cells_own_highest_level_above_the_valence_edge_eV": 0.003, "structure_before_relaxing": {"cell_A": [[7.836, 0.0, 0.0], [0.0, 7.836, 0.0], [0.0, 0.0, 11.082]], "symbols": ["Ge", "Si", "Ge", "Ge", "Ge", "Ge", "Si", "Ge", "Si", "Si", "Si", "Ge", "Si", "Ge", "Ge", "Ge", "Ge", "Si", "Si", "Si", "Ge", "Ge", "Ge", "Si", "Si", "Si", "Ge", "Si", "Si", "Ge", "Si", "Si"], "positions_A": [[0.0, 0.0, 0.693], [1.959, 0.0, 2.078], [1.959, 1.959, 3.463], [0.0, 1.959, 4.848], [0.0, 0.0, 6.234], [1.959, 0.0, 7.619], [1.959, 1.959, 9.004], [0.0, 1.959, 10.389], [0.0, 3.918, 0.693], [1.959, 3.918, 2.078], [1.959, 5.877, 3.463], [0.0, 5.877, 4.848], [0.0, 3.918, 6.234], [1.959, 3.918, 7.619], [1.959, 5.877, 9.004], [0.0, 5.877, 10.389], [3.918, 0.0, 0.693], [5.877, 0.0, 2.078], [5.877, 1.959, 3.463], [3.918, 1.959, 4.848], [3.918, 0.0, 6.234], [5.877, 0.0, 7.619], [5.877, 1.959, 9.004], [3.918, 1.959, 10.389], [3.918, 3.918, 0.693], [5.877, 3.918, 2.078], [5.877, 5.877, 3.463], [3.918, 5.877, 4.848], [3.918, 3.918, 6.234], [5.877, 3.918, 7.619], [5.877, 5.877, 9.004], [3.918, 5.877, 10.389]]}, "structure_after_relaxing": {"cell_A": [[7.836, 0.0, 0.0], [0.0, 7.836, 0.0], [0.0, 0.0, 11.053]], "symbols": ["Ge", "Si", "Ge", "Ge", "Ge", "Ge", "Si", "Ge", "Si", "Si", "Si", "Ge", "Si", "Ge", "Ge", "Ge", "Ge", "Si", "Si", "Si", "Ge", "Ge", "Ge", "Si", "Si", "Si", "Ge", "Si", "Si", "Ge", "Si", "Si"], "positions_A": [[0.0, -0.0, 0.748], [1.976, -0.028, 2.099], [1.989, 1.974, 3.428], [-0.031, 1.99, 4.814], [-0.0, 0.0, 6.221], [1.977, 0.031, 7.628], [1.989, 1.977, 9.006], [0.031, 1.989, 10.385], [0.0, 3.918, 0.743], [1.973, 3.946, 2.046], [1.99, 5.862, 3.428], [0.031, 5.846, 4.814], [-0.0, 3.918, 6.218], [1.974, 3.888, 7.569], [1.989, 5.86, 9.006], [-0.031, 5.847, 10.385], [3.918, 0.0, 0.689], [5.86, 0.028, 2.099], [5.847, 1.974, 3.428], [3.946, 1.989, 4.813], [3.918, -0.0, 6.162], [5.859, -0.031, 7.628], [5.848, 1.976, 9.006], [3.89, 1.989, 10.383], [3.918, 3.918, 0.689], [5.863, 3.89, 2.046], [5.847, 5.862, 3.428], [3.89, 5.847, 4.813], [3.918, 3.918, 6.164], [5.862, 3.948, 7.569], [5.847, 5.859, 9.006], [3.946, 5.847, 10.383]]}}, "superlattice_before_relaxing": {"cell_A": [[7.836, 0.0, 0.0], [0.0, 7.836, 0.0], [0.0, 0.0, 33.065]], "symbols": ["Si", "Si", "Ge", "Ge", "Si", "Ge", "Sn", "Si", "Si", "Si", "Si", "Si", "Si", "Si", "Si", "Si", "Si", "Si", "Ge", "Si", "Ge", "Si", "Si", "Si", "Ge", "Si", "Si", "Si", "Ge", "Ge", "Si", "Si", "Si", "Si", "Ge", "Ge", "Si", "Si", "Si", "Si", "Si", "Si", "Ge", "Si", "Ge", "Si", "Si", "Si", "Ge", "Si", "Ge", "Ge", "Ge", "Ge", "Si", "Ge", "Si", "Si", "Si", "Ge", "Si", "Ge", "Ge", "Ge", "Ge", "Si", "Si", "Si", "Ge", "Ge", "Ge", "Si", "Si", "Si", "Ge", "Si", "Si", "Ge", "Si", "Si", "Ge", "Si", "Ge", "Ge", "Si", "Si", "Si", "Ge", "Ge", "Si", "Si", "Si", "Si", "Si", "Ge", "Si"], "positions_A": [[7.821, 7.809, 0.712], [1.959, 7.807, 2.031], [1.973, 1.951, 3.402], [7.835, 1.957, 4.844], [7.794, 7.788, 6.167], [1.934, 7.718, 7.484], [1.947, 1.98, 8.954], [7.723, 1.956, 10.427], [7.814, 3.943, 0.712], [1.936, 3.945, 2.052], [1.948, 5.885, 3.421], [7.814, 5.883, 4.777], [0.004, 3.971, 6.165], [1.938, 4.04, 7.488], [1.953, 5.859, 8.954], [7.834, 5.877, 10.314], [3.933, 7.805, 0.703], [5.877, 7.785, 2.057], [5.862, 1.958, 3.402], [3.917, 1.961, 4.794], [3.964, 7.814, 6.143], [5.904, 7.826, 7.585], [5.89, 1.93, 8.964], [4.031, 1.931, 10.39], [3.941, 3.946, 0.704], [5.902, 3.966, 2.078], [5.885, 5.876, 3.425], [3.935, 5.879, 4.73], [3.913, 3.946, 6.141], [5.9, 3.926, 7.591], [5.884, 5.904, 8.961], [3.921, 5.9, 10.282], [7.821, 7.809, 11.703], [1.959, 7.807, 13.022], [1.973, 1.951, 14.393], [7.835, 1.957, 15.835], [7.814, 3.943, 11.702], [1.936, 3.945, 13.043], [1.948, 5.885, 14.411], [7.814, 5.883, 15.767], [3.933, 7.805, 11.694], [5.877, 7.785, 13.048], [5.862, 1.958, 14.393], [3.917, 1.961, 15.785], [3.941, 3.946, 11.694], [5.902, 3.966, 13.069], [5.885, 5.876, 14.416], [3.935, 5.879, 15.72], [0.0, 7.836, 17.234], [1.976, 7.808, 18.585], [1.989, 1.974, 19.914], [7.806, 1.99, 21.301], [7.836, 0.0, 22.707], [1.977, 0.031, 24.114], [1.989, 1.977, 25.492], [0.031, 1.989, 26.871], [0.0, 3.918, 17.229], [1.973, 3.946, 18.532], [1.99, 5.862, 19.914], [0.031, 5.846, 21.301], [0.0, 3.918, 22.704], [1.974, 3.888, 24.055], [1.989, 5.86, 25.493], [7.805, 5.847, 26.871], [3.918, 0.0, 17.175], [5.86, 0.028, 18.585], [5.847, 1.974, 19.914], [3.946, 1.989, 21.299], [3.918, 0.0, 22.648], [5.859, 7.806, 24.114], [5.848, 1.976, 25.493], [3.89, 1.989, 26.869], [3.918, 3.918, 17.175], [5.863, 3.89, 18.532], [5.847, 5.862, 19.914], [3.89, 5.847, 21.299], [3.918, 3.918, 22.65], [5.862, 3.948, 24.055], [5.847, 5.859, 25.492], [3.946, 5.847, 26.869], [0.0, 7.836, 28.287], [1.976, 7.808, 29.638], [1.989, 1.974, 30.967], [7.806, 1.99, 32.353], [0.0, 3.918, 28.281], [1.973, 3.946, 29.585], [1.99, 5.862, 30.967], [0.031, 5.846, 32.353], [3.918, 0.0, 28.228], [5.86, 0.028, 29.638], [5.847, 1.974, 30.967], [3.946, 1.989, 32.352], [3.918, 3.918, 28.228], [5.863, 3.89, 29.585], [5.847, 5.862, 30.967], [3.89, 5.847, 32.352]]}, "superlattice_after_relaxing": {"cell_A": [[7.836, 0.0, 0.0], [0.0, 7.836, 0.0], [0.0, 0.0, 33.065]], "symbols": ["Si", "Si", "Ge", "Ge", "Si", "Ge", "Sn", "Si", "Si", "Si", "Si", "Si", "Si", "Si", "Si", "Si", "Si", "Si", "Ge", "Si", "Ge", "Si", "Si", "Si", "Ge", "Si", "Si", "Si", "Ge", "Ge", "Si", "Si", "Si", "Si", "Ge", "Ge", "Si", "Si", "Si", "Si", "Si", "Si", "Ge", "Si", "Ge", "Si", "Si", "Si", "Ge", "Si", "Ge", "Ge", "Ge", "Ge", "Si", "Ge", "Si", "Si", "Si", "Ge", "Si", "Ge", "Ge", "Ge", "Ge", "Si", "Si", "Si", "Ge", "Ge", "Ge", "Si", "Si", "Si", "Ge", "Si", "Si", "Ge", "Si", "Si", "Ge", "Si", "Ge", "Ge", "Si", "Si", "Si", "Ge", "Ge", "Si", "Si", "Si", "Si", "Si", "Ge", "Si"], "positions_A": [[7.838, 7.833, 0.704], [1.963, 7.813, 2.03], [1.977, 1.949, 3.413], [7.832, 1.957, 4.846], [7.788, 7.783, 6.16], [1.932, 7.715, 7.479], [1.946, 1.98, 8.957], [7.72, 1.953, 10.44], [7.843, 3.924, 0.714], [1.94, 3.943, 2.067], [1.95, 5.889, 3.42], [7.804, 5.885, 4.756], [-0.001, 3.978, 6.159], [1.936, 4.044, 7.484], [1.95, 5.859, 8.954], [7.833, 5.878, 10.32], [3.915, 7.828, 0.667], [5.872, 7.814, 2.018], [5.858, 1.963, 3.397], [3.922, 1.961, 4.799], [3.97, 7.81, 6.141], [5.906, 7.824, 7.588], [5.893, 1.926, 8.971], [4.035, 1.927, 10.398], [3.91, 3.93, 0.677], [5.895, 3.945, 2.035], [5.882, 5.879, 3.374], [3.945, 5.881, 4.714], [3.918, 3.951, 6.139], [5.902, 3.927, 7.596], [5.886, 5.906, 8.964], [3.921, 5.902, 10.281], [7.819, 7.803, 11.721], [1.963, 7.801, 13.035], [1.981, 1.961, 14.385], [7.844, 1.975, 15.819], [7.808, 3.946, 11.711], [1.939, 3.948, 13.032], [1.954, 5.87, 14.419], [7.843, 5.858, 15.794], [3.937, 7.798, 11.704], [5.874, 7.773, 13.073], [5.856, 1.956, 14.402], [3.91, 1.981, 15.798], [3.948, 3.95, 11.695], [5.899, 3.974, 13.09], [5.881, 5.874, 14.469], [3.91, 5.852, 15.774], [0.006, 7.801, 17.209], [1.975, 7.807, 18.572], [1.985, 1.975, 19.895], [7.801, 1.99, 21.283], [7.835, 0.001, 22.699], [1.977, 0.033, 24.113], [1.991, 1.98, 25.497], [0.032, 1.996, 26.879], [0.005, 3.948, 17.181], [1.971, 3.946, 18.506], [1.992, 5.859, 19.898], [0.032, 5.845, 21.289], [-0.001, 3.917, 22.694], [1.975, 3.885, 24.049], [1.989, 5.857, 25.496], [7.804, 5.842, 26.881], [3.911, -0.007, 17.156], [5.861, 0.012, 18.56], [5.85, 1.975, 19.875], [3.95, 1.99, 21.273], [3.919, 0.003, 22.638], [5.859, 7.806, 24.115], [5.847, 1.979, 25.497], [3.89, 1.993, 26.879], [3.913, 3.922, 17.142], [5.865, 3.905, 18.496], [5.845, 5.86, 19.904], [3.889, 5.845, 21.289], [3.919, 3.914, 22.638], [5.861, 3.948, 24.051], [5.845, 5.856, 25.496], [3.947, 5.844, 26.881], [-0.001, 7.839, 28.288], [1.971, 7.809, 29.641], [1.988, 1.961, 30.986], [7.816, 1.964, 32.394], [-0.001, 3.917, 28.306], [1.975, 3.947, 29.616], [1.986, 5.876, 30.987], [0.026, 5.875, 32.382], [3.919, 0.002, 28.237], [5.864, 0.034, 29.645], [5.848, 1.963, 31.005], [3.934, 1.94, 32.385], [3.918, 3.917, 28.251], [5.861, 3.885, 29.618], [5.85, 5.875, 30.98], [3.894, 5.9, 32.363]]}, "run_times": ["r²SCAN+rVV10 relaxation of a strained layer in VASP, 2 runs (32 atoms): 724 to 937 s each on 16 vCPUs (AMD EPYC).", "r²SCAN and HSE06 levels of a strained layer in VASP, 2 runs (32 atoms): 923 to 935 s each on 16 vCPUs (AMD EPYC).", "r²SCAN levels of a strained layer, without and with spin–orbit coupling, in VASP, 2 runs (32 atoms): 465 to 814 s each on 16 vCPUs (AMD EPYC).", "r²SCAN relaxation of the superlattice in VASP (96 atoms): 2,395 s on 60 vCPUs (AMD EPYC)."]}